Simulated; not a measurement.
{"formula": "Au6InSb", "space_group": "P4/mmm", "property": "Mössbauer parameters", "of": {"nucleus": "121Sb"}, "method": {"name": "r²SCAN", "program": "dft", "known_error": "In our tests its isomer shifts missed 16 measured ones by 0.5 mm/s on average, and its quadrupole couplings missed 83 measured ones of various elements, three of them Sb's, by 10% in the median."}, "notes": ["The parameters are for atoms at rest. Velocities are for the γ ray of 37.13 keV. The coupling is eQVzz, for the ground level's tabulated quadrupole moment Q of −543 mb (Stone, IAEA, INDC(NDS)-0833, 2021).", "The isomer shift is against InSb, from the density at the nucleus by a straight line that is fitted to the measured shifts of 16 sites. In our tests that line put InSb itself at +0.47 mm/s, and not at zero. How well it ranks similar crystals hasn't been tested.", "Spin–orbit coupling is left out, which can move the gradients at and beside Au, In and Sb. In our tests it moved some heavy elements' by next to nothing, and Bi's in Bi₂Se₃ by over half."], "caution": "The crystal's structure or ground state is in some doubt; see the notes after the results.", "values": {"sites": {"Sb": {"isomer_shift_mm_per_s": -3.44, "quadrupole_coupling_mm_per_s": -1.84, "Vzz_1e21_V_per_m2": 4.2, "asymmetry": 0, "Vzz_axis": "along c"}}}, "structure": {"cell": {"a": 4.175, "c": 8.712}, "sites": [["Au", "1a", 0, 0, 0], ["Au", "1b", 0, 0, 0.5], ["Au", "4i", 0, 0.5, 0.24], ["In", "1c", 0.5, 0.5, 0], ["Sb", "1d", 0.5, 0.5, 0.5]], "relaxed_in": "r²SCAN", "starting_structure": "a calculated one from the Alexandria database"}, "ground_state": {"method": "r²SCAN", "program": "dft", "energy_above_hull_meV_per_atom": 86, "magnetic_order": "none"}, "notes_on_the_results": {"notes": ["By Löwdin's projections, Sb's valence shell holds 1.89 s and 3.54 p electrons, of which the p orbital along the axis of Vzz holds 1.17 electrons, and the two across it 1.19 each on average. These counts move charge from anions to cations, so they compare only between sites with like neighbours, and to about 0.03 electron. In our tests an imbalance of under 0.2 electron followed the gradient poorly. In a few test crystals an s electron was worth about −19 mm/s of shift, and a p electron +1.", "The remaining notes are on the crystal's structure and ground state.", "Another structure of this formula, one from Alexandria in space group I4/mmm, lies 27 meV per atom below the crystal."]}, "run_times": {"this_property": ["r²SCAN single point with electric field gradients (8 atoms, 2,700 k-points): 19 s on 16 vCPUs (Intel Xeon).", "r²SCAN single point with electric field gradients (8 atoms, 1,210 k-points): 62 s on 4 vCPUs (Intel Xeon).", "r²SCAN single point (8 atoms, 576 k-points): 65 s on 4 vCPUs (Intel Xeon).", "Together these used 14 vCPU-minutes."]}}